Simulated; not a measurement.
{"formula": "Ag8AlSn2", "space_group": "P-1", "property": "electric field gradients and quadrupole couplings", "method": {"name": "r²SCAN", "program": "dft", "known_error": "In our tests on 74 crystals, 83 quadrupole couplings of various elements lay typically 10% from the measured ones, and within 25% four times in five, though small ones can be far off."}, "notes": ["The gradients are for atoms at rest. Vzz is the tensor's principal value of largest size. A coupling is the size of eQVzz/h, for the isotope's tabulated quadrupole moment Q (Stone, IAEA, INDC(NDS)-0833, 2021). A site's number counts its element's sites in the structure's order.", "Spin–orbit coupling is left out, which can move the gradients at and beside Sn. In our tests it moved some heavy elements' by next to nothing, and Bi's in Bi₂Se₃ by over half.", "The remaining notes are on the crystal's structure and ground state.", "r²SCAN puts grey tin, the reference for Sn, about 0.1 eV per atom too far below white tin, the metal (against the real difference in Mehl et al., arXiv:2010.07168). So a metal's formation energy can be about 0.1 eV too high for each Sn atom, as our fit to measured intermetallics also finds, with a wide scatter. That changes its energy above the hull only where elemental Sn is a competing phase."], "caution": "Some of these results are doubtful; see the notes after them.", "structure": {"cell": {"a": 5.102, "b": 5.13, "c": 7.854, "alpha": 90.16, "beta": 97.53, "gamma": 99.19}, "sites": [["Ag", "2i", 0.086, 0.1751, 0.3517], ["Ag", "2i", 0.2634, 0.5464, 0.0891], ["Ag", "2i", 0.3666, 0.7327, 0.4582], ["Ag", "2i", 0.4727, 0.9103, 0.8259], ["Al", "1a", 0, 0, 0], ["Sn", "2i", 0.192, 0.3627, 0.7232]], "relaxed_in": "r²SCAN", "starting_structure": "a calculated one from the Alexandria database"}, "values": {"sites": {"Ag1": {"Vzz_1e21_V_per_m2": -1.57, "asymmetry": 0.13}, "Ag2": {"Vzz_1e21_V_per_m2": 1.74, "asymmetry": 0.41}, "Ag3": {"Vzz_1e21_V_per_m2": 0.85, "asymmetry": 0.25}, "Ag4": {"Vzz_1e21_V_per_m2": 1.17, "asymmetry": 0.78}, "Al": {"Vzz_1e21_V_per_m2": 0.99, "asymmetry": 0.9, "Vzz_axis": "towards a neighbouring Sn", "isotope": "27Al", "quadrupole_coupling_size_MHz": 3.52, "highest_NQR_line_MHz": 0.946}, "Sn": {"Vzz_1e21_V_per_m2": null}}}, "ground_state": {"method": "r²SCAN", "program": "dft", "energy_above_hull_meV_per_atom": 68, "magnetic_order": "none"}, "notes_on_the_results": {"notes": ["In 10²¹ V/m², Vzz comes out as +1.11 (asymmetry 0.49) at Sn. That isn't given as a value, since it changes much with the k-points.", "At Al, a coarser mesh of k-points changes the gradient by 7%.", "By Löwdin's projections, Al's p orbital along the axis of Vzz holds 0.72 electrons, and the two across it 0.94 each on average. These counts move charge from anions to cations, so they compare only between sites with like neighbours, and to about 0.03 electron. In our tests such counts followed large changes of a gradient, but not always those of about 10%.", "At Ag1, Ag2, Ag3 and Ag4, a coarser mesh of k-points may change the gradient by up to a quarter, or by 0.04 × 10²¹ V/m² where it is small.", "Where the asymmetry is near 1, Vzz's sign and axis say little."]}, "run_times": {"this_property": ["r²SCAN single point with electric field gradients, 2 runs (11 atoms): 22 s (480 k-points) and 39 s (960 k-points) on 16 vCPUs (AMD EPYC).", "r²SCAN single point (11 atoms, 480 k-points): 25 s on 16 vCPUs (AMD EPYC).", "Together these used 23 vCPU-minutes."]}}